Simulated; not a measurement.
{"material": "amorphous Zr₀.₆Al₀.₄O₁.₈ on 4H-SiC", "family": "amorphous insulators on GaN and silicon carbide", "design": {"channel": "4H-SiC", "host": "Zr", "guest": "Al", "share": 0.4, "nitrogen": 0}, "what": "one cell of amorphous Zr₀.₆Al₀.₄O₁.₈", "formula": "Al16Zr24O72", "method": "Quenched from the melt with the learned potential PET-MAD, which also gave the vibrations, and relaxed with its cell in r²SCAN (our DFT code). The gap with vibrations is from one snapshot, so its difference from the gap at rest is noisy. A gap is at Γ. It passes over one filled level for every 20 anions, and up to as many empty ones that are spread over fewer than ten atoms. The optical permittivity is from r²SCAN in VASP.", "check_against_measurements": {"summary": "Barriers for holes were compared with 18 photoemission values from three groups, mostly of simple oxides on GaN. A change of insulator within one group's values was 0.63 eV off, against 1.03 eV for predicting no change, but among the metal oxides alone it was hardly better than predicting no change. Barriers for electrons failed the same check (1.6 eV off, no better than no change), and oxynitrides, the interface's own dipole and the other properties are unchecked.", "properties": {"barrier for holes": {"bar": "missed, with an error in a change of 0.63 eV, where 0.5 was allowed and predicting no change gives 1.03", "least_change_taken_as_resolved": "0.65 eV"}}, "failed": {"barrier for electrons": "an error in a change of 1.63 eV, against a bar of 0.50 and 1.60 for predicting no change"}}, "known_limit": "Against 12 measured cases on GaN and SiC, ten of this method's conduction edges were within about 0.8 eV, as often high as low. MgO's was about 3 eV too low, and that of an oxide of Al and Ti 1.5 eV too high. So a change in the barrier for electrons between insulators was no better than predicting none.", "caveats": ["By our own rule, a cell is partly crystallised if its cations' strongest Bragg peak is over half a perfect crystal's. Glassy ones have 0.15 to 0.4 of it, and some lie between.", "The hybrid's gaps of these glasses can miss those of real films by about 2 eV either way. Silica's is 9.9 eV against a measured 8.9 (Afanas'ev and Stesmans, 2000), and MgO's barriers on GaN are 2.3 eV for holes and 0.1 for electrons, against a measured 1.2 and 2.8 (Supardan and colleagues, 2019)."], "quench_ps": 14.1, "partly_crystallised": false, "density_g_cm3": 4.353, "optical_permittivity_zz": 3.725, "gap_ev": {"r2scan": 4.447, "hse06": 5.55, "dielectric_dependent_pbe0": 6.503, "dielectric_dependent_pbe0_with_vibrations": 6.147}, "cations": {"Al": {"anions_around": 4.625, "median_bond_angstrom": 1.798}, "Zr": {"anions_around": 6.542, "median_bond_angstrom": 2.134}}, "largest_force_left_ev_angstrom": 0.05, "structure_from_learned_potential": {"lattice_angstrom": [[11.357, 0.0, 0.0], [0.0, 11.357, 0.0], [0.0, 0.0, 11.357]], "sites_fractional": [["O", 0.7173, 0.8962, 0.7992], ["O", 0.5262, 0.2277, 0.2506], ["O", 0.7099, 0.6836, 0.6821], ["Zr", 0.1755, 0.4135, 0.2405], ["Al", 0.0421, 0.2372, 0.7169], ["O", 0.4726, 0.7504, 0.78], ["O", 0.0453, 0.3039, 0.2719], ["Zr", 0.3427, 0.7162, 0.1547], ["Al", 0.3767, 0.4661, 0.9835], ["O", 0.3088, 0.1167, 0.0604], ["Al", 0.8207, 0.4036, 0.8228], ["O", 0.516, 0.7605, 0.1404], ["O", 0.8431, 0.312, 0.9672], ["Al", 0.817, 0.6013, 0.6069], ["Al", 0.1178, 0.5807, 0.9844], ["Al", 0.5054, 0.5951, 0.3992], ["Zr", 0.8707, 0.948, 0.8928], ["O", 0.2272, 0.4609, 0.4282], ["Zr", 0.8857, 0.2807, 0.3273], ["O", 0.5143, 0.9758, 0.8886], ["O", 0.0791, 0.9053, 0.8895], ["O", 0.6437, 0.69, 0.9622], ["Zr", 0.8748, 0.9668, 0.1847], ["Zr", 0.4079, 0.2647, 0.1277], ["O", 0.493, 0.1611, 0.7504], ["O", 0.0371, 0.1393, 0.8478], ["O", 0.1027, 0.1199, 0.6392], ["Al", 0.8061, 0.8179, 0.6946], ["O", 0.5101, 0.6692, 0.541], ["O", 0.2449, 0.5032, 0.906], ["O", 0.9264, 0.7166, 0.6138], ["O", 0.3054, 0.4162, 0.1172], ["O", 0.7677, 0.9258, 0.3431], ["O", 0.2419, 0.8381, 0.2455], ["O", 0.3425, 0.8613, 0.0204], ["Zr", 0.2017, 0.9624, 0.0207], ["Zr", 0.2049, 0.5057, 0.7325], ["O", 0.3993, 0.3209, 0.9038], ["O", 0.8978, 0.085, 0.0374], ["O", 0.7292, 0.3754, 0.4192], ["O", 0.0676, 0.7417, 0.3983], ["Al", 0.8985, 0.1868, 0.8983], ["O", 0.8855, 0.2227, 0.5035], ["O", 0.5407, 0.8479, 0.3779], ["O", 0.8281, 0.8548, 0.0372], ["O", 0.9784, 0.9547, 0.4717], ["Zr", 0.5067, 0.353, 0.7523], ["Zr", 0.0551, 0.7702, 0.733], ["O", 0.9774, 0.6457, 0.0694], ["O", 0.104, 0.3736, 0.7089], ["Zr", 0.8893, 0.7941, 0.4313], ["O", 0.7851, 0.2906, 0.1749], ["O", 0.1745, 0.6401, 0.6123], ["O", 0.6492, 0.1188, 0.4164], ["O", 0.5185, 0.9309, 0.6112], ["Al", 0.2978, 0.9195, 0.3628], ["Al", 0.3124, 0.1488, 0.3711], ["O", 0.8271, 0.4623, 0.6646], ["Al", 0.1166, 0.0163, 0.7731], ["O", 0.3844, 0.2404, 0.4715], ["O", 0.8045, 0.622, 0.4532], ["Zr", 0.5631, 0.2873, 0.4106], ["O", 0.7589, 0.5572, 0.1047], ["O", 0.8869, 0.4702, 0.2752], ["O", 0.4185, 0.6173, 0.0125], ["O", 0.164, 0.597, 0.2608], ["O", 0.9359, 0.9339, 0.7227], ["O", 0.6825, 0.337, 0.7908], ["O", 0.0747, 0.4497, 0.0761], ["O", 0.872, 0.5186, 0.9087], ["Zr", 0.5855, 0.5879, 0.1085], ["Zr", 0.895, 0.4407, 0.0927], ["Zr", 0.8157, 0.0467, 0.4808], ["Zr", 0.0681, 0.7463, 0.1998], ["O", 0.7751, 0.8805, 0.5537], ["O", 0.9033, 0.7913, 0.2514], ["Al", 0.4739, 0.8224, 0.5141], ["Zr", 0.824, 0.6812, 0.9759], ["O", 0.3804, 0.6417, 0.3215], ["Al", 0.5569, 0.6533, 0.6961], ["O", 0.0924, 0.631, 0.8332], ["Al", 0.1099, 0.0014, 0.5389], ["O", 0.761, 0.105, 0.8813], ["O", 0.2532, 0.0395, 0.8526], ["O", 0.1528, 0.9051, 0.6574], ["Al", 0.3434, 0.3889, 0.5013], ["Zr", 0.4069, 0.1192, 0.8987], ["O", 0.4031, 0.0288, 0.3191], ["Zr", 0.2174, 0.6527, 0.4335], ["O", 0.8891, 0.7584, 0.8301], ["O", 0.5395, 0.1799, 0.0207], ["O", 0.4723, 0.4464, 0.4305], ["O", 0.2795, 0.2538, 0.2641], ["O", 0.8871, 0.1052, 0.3034], ["O", 0.1883, 0.6998, 0.0596], ["O", 0.7346, 0.1122, 0.6347], ["Zr", 0.5001, 0.8017, 0.9378], ["O", 0.6917, 0.029, 0.1535], ["O", 0.3201, 0.8146, 0.4745], ["O", 0.3457, 0.4164, 0.6529], ["Zr", 0.7112, 0.1756, 0.055], ["Zr", 0.7591, 0.2938, 0.6158], ["Al", 0.7601, 0.5178, 0.3478], ["O", 0.5302, 0.5208, 0.7638], ["O", 0.518, 0.4275, 0.0734], ["O", 0.059, 0.9243, 0.1363], ["Zr", 0.6069, 0.0194, 0.7258], ["O", 0.8943, 0.2722, 0.7547], ["O", 0.2117, 0.0375, 0.4259], ["O", 0.6226, 0.5736, 0.2978], ["O", 0.5846, 0.3076, 0.5897], ["Zr", 0.5911, 0.9927, 0.3041]]}, "structure_after_r2scan": {"lattice_angstrom": [[11.325, -0.258, 0.116], [-0.258, 11.183, -0.003], [0.116, -0.003, 11.371]], "sites_fractional": [["O", 0.709, 0.8878, 0.8048], ["O", 0.5172, 0.2614, 0.2444], ["O", 0.6979, 0.668, 0.6915], ["Zr", 0.1819, 0.4136, 0.2241], ["Al", 0.0417, 0.2397, 0.7172], ["O", 0.4755, 0.7538, 0.7997], ["O", 0.0274, 0.3183, 0.2256], ["Zr", 0.3455, 0.727, 0.1615], ["Al", 0.4009, 0.4813, 0.9587], ["O", 0.3014, 0.1105, 0.0571], ["Al", 0.8246, 0.4012, 0.8251], ["O", 0.5169, 0.8138, 0.168], ["O", 0.8426, 0.3102, 0.9696], ["Al", 0.8081, 0.5975, 0.6102], ["Al", 0.135, 0.5927, 0.9778], ["Al", 0.5132, 0.618, 0.4042], ["Zr", 0.8693, 0.9455, 0.8915], ["O", 0.2317, 0.4587, 0.4201], ["Zr", 0.8807, 0.2812, 0.3199], ["O", 0.5192, 0.9863, 0.8919], ["O", 0.0719, 0.9011, 0.8838], ["O", 0.6512, 0.6999, 0.9881], ["Zr", 0.8769, 0.9645, 0.1819], ["Zr", 0.4047, 0.2717, 0.1165], ["O", 0.4934, 0.1613, 0.7468], ["O", 0.0368, 0.1402, 0.8459], ["O", 0.1018, 0.1251, 0.6365], ["Al", 0.7984, 0.8141, 0.6965], ["O", 0.4876, 0.6571, 0.5699], ["O", 0.2645, 0.5265, 0.8995], ["O", 0.9169, 0.7182, 0.6135], ["O", 0.3137, 0.4245, 0.1042], ["O", 0.7594, 0.9121, 0.3403], ["O", 0.2373, 0.8334, 0.262], ["O", 0.3553, 0.8687, 0.0248], ["Zr", 0.2008, 0.9483, 0.0149], ["Zr", 0.2166, 0.5132, 0.7282], ["O", 0.3938, 0.3123, 0.9007], ["O", 0.9, 0.0833, 0.0349], ["O", 0.7325, 0.3725, 0.415], ["O", 0.0589, 0.7272, 0.3977], ["Al", 0.8997, 0.1856, 0.9018], ["O", 0.8849, 0.2237, 0.4965], ["O", 0.5461, 0.7991, 0.4026], ["O", 0.8382, 0.8497, 0.0379], ["O", 0.9713, 0.9559, 0.4672], ["Zr", 0.5055, 0.3473, 0.7458], ["Zr", 0.0494, 0.7689, 0.7297], ["O", 0.9785, 0.6406, 0.0765], ["O", 0.1106, 0.3777, 0.7166], ["Zr", 0.8841, 0.7918, 0.4327], ["O", 0.7771, 0.2838, 0.1784], ["O", 0.1715, 0.6371, 0.6067], ["O", 0.6447, 0.1109, 0.4003], ["O", 0.5135, 0.9322, 0.6179], ["Al", 0.2952, 0.9184, 0.3758], ["Al", 0.3166, 0.1484, 0.3617], ["O", 0.8387, 0.4611, 0.6644], ["Al", 0.1146, 0.0183, 0.77], ["O", 0.3849, 0.2433, 0.4643], ["O", 0.7918, 0.6195, 0.459], ["Zr", 0.5651, 0.2766, 0.4065], ["O", 0.76, 0.5376, 0.0974], ["O", 0.8876, 0.4793, 0.2745], ["O", 0.4325, 0.6328, 0.0339], ["O", 0.1717, 0.5974, 0.249], ["O", 0.93, 0.935, 0.7211], ["O", 0.679, 0.3484, 0.7896], ["O", 0.0907, 0.4586, 0.0594], ["O", 0.886, 0.5171, 0.9065], ["Zr", 0.5929, 0.5785, 0.1161], ["Zr", 0.9129, 0.4387, 0.0951], ["Zr", 0.8006, 0.045, 0.4727], ["Zr", 0.0657, 0.745, 0.2053], ["O", 0.7665, 0.8774, 0.5563], ["O", 0.9011, 0.7885, 0.2532], ["Al", 0.4647, 0.8116, 0.5371], ["Zr", 0.8311, 0.6726, 0.9806], ["O", 0.3838, 0.6436, 0.3206], ["Al", 0.5424, 0.6429, 0.7196], ["O", 0.1005, 0.6383, 0.8317], ["Al", 0.1011, 0.0062, 0.536], ["O", 0.7596, 0.1008, 0.8818], ["O", 0.2519, 0.0328, 0.8468], ["O", 0.1459, 0.908, 0.6508], ["Al", 0.3531, 0.3969, 0.4914], ["Zr", 0.4028, 0.1197, 0.8982], ["O", 0.4115, 0.0201, 0.327], ["Zr", 0.2156, 0.6486, 0.4278], ["O", 0.8818, 0.7534, 0.8278], ["O", 0.5365, 0.18, 0.0227], ["O", 0.4863, 0.4571, 0.4287], ["O", 0.2726, 0.2508, 0.2563], ["O", 0.8872, 0.1025, 0.3009], ["O", 0.1889, 0.7239, 0.0572], ["O", 0.7296, 0.1148, 0.6295], ["Zr", 0.5158, 0.8152, 0.9509], ["O", 0.6909, 0.0176, 0.1516], ["O", 0.3171, 0.8118, 0.4836], ["O", 0.3536, 0.4195, 0.6456], ["Zr", 0.7059, 0.1691, 0.0567], ["Zr", 0.7631, 0.297, 0.6109], ["Al", 0.7583, 0.5181, 0.3468], ["O", 0.4976, 0.5183, 0.8123], ["O", 0.5257, 0.4292, 0.0527], ["O", 0.0626, 0.9241, 0.138], ["Zr", 0.6087, 0.0188, 0.7308], ["O", 0.893, 0.2699, 0.7551], ["O", 0.2102, 0.0393, 0.4244], ["O", 0.6293, 0.5839, 0.2953], ["O", 0.5892, 0.3152, 0.587], ["Zr", 0.5846, 0.9382, 0.2908]]}, "run_times": ["r²SCAN and HSE06 on the channel's crystal in our DFT code (8 atoms): 8 s on 16 vCPUs (Intel Xeon).", "melt, quench and vibrations of the glass with PET-MAD, 6 runs (112 atoms): 2,454 to 3,212 s each on 4 vCPUs (AMD EPYC).", "r²SCAN relaxation of the glass in our DFT code, 6 runs (112 atoms): 98 to 473 s each on 16 vCPUs (AMD EPYC, Intel Xeon).", "levels of the glass in our DFT code, once with HSE06 and twice with dielectric-dependent PBE0, 6 runs (112 atoms): 279 to 484 s each on 16 vCPUs (AMD EPYC, Intel Xeon).", "melt and quench of the insulator on the channel with PET-MAD, 10 runs (278 atoms): 1,175 to 3,281 s each on 16 vCPUs (AMD EPYC, Intel Xeon).", "r²SCAN relaxation of the stack in our DFT code, 10 runs (374 atoms): 157 to 358 s each on 16 vCPUs (AMD EPYC, Intel Xeon)."]}